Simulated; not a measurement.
{"formula": "PdCu3", "space_group": "Pm-3m", "property": "core-level shift in X-ray photoemission", "of": {"line": "Pd 3d", "reference": "palladium, in space group 225"}, "method": {"name": "r²SCAN without spin–orbit coupling, with a core electron lifted to the Fermi level on one atom in a supercell of 64 atoms, and the valence electrons relaxed (ΔSCF). Our own script subtracts the reference crystal's result", "program": "VASP 6.6.1", "known_error": "In our tests on 43 lines of metals it missed the measured shifts by 0.3 eV on average, and Pd's and Pt's in intermetallics were about 0.6 too high."}, "notes": ["A positive shift is a higher binding energy than the reference's. The initial-state part is from the level's depth in the ground state, and the screening part is positive where the hole is screened less well than in the reference. Satellites, vibrations and surfaces are left out.", "The level's depth is from the crystal's own cell, and the screening part from two runs of the supercell with the same settings, with the hole and without. There the hole's atom is a species of its own, and the others may have softer PAW files.", "The reference was calculated at its measured structure."], "values": {"binding_energy_from_the_fermi_level_eV": 335.97, "binding_energy_shift_eV": 0.89, "initial_state_part_eV": 0.25, "screening_part_eV": 0.64, "counted_from": "the Fermi level", "reference_counted_from": "the Fermi level"}, "structure": {"cell": {"a": 3.673}, "sites": [["Pd", "1a", 0, 0, 0], ["Cu", "3c", 0, 0.5, 0.5]], "relaxed_in": "r²SCAN", "starting_structure": "a measured one from the Crystallography Open Database"}, "ground_state": {"method": "r²SCAN", "program": "our DFT code", "energy_above_hull_meV_per_atom": 0, "magnetic_order": "none"}, "run_times": {"this_property": ["VASP, r²SCAN ground state with its core levels, 2 runs: 15 s (1 atom, 24×24×24 k-mesh) and 43 s (4 atoms, 4,394 k-points) on 16 vCPUs (AMD EPYC).", "VASP, r²SCAN ΔSCF core-level binding energy from a ground state and a core-hole run, 2 runs: 4.9 min (27 atoms, 4×4×4 k-mesh) and 6.7 min (64 atoms, 3×3×3 k-mesh) on 16 vCPUs (AMD EPYC).", "Together these used 3.3 vCPU-hours.", "Its runs, timed or not, include those on its reference."]}}